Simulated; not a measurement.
{"formula": "Rb2Al2P2O", "space_group": "C2/m", "property": "electric field gradients and quadrupole couplings", "method": {"name": "r²SCAN", "program": "dft", "known_error": "In our tests on 74 crystals, 83 quadrupole couplings of various elements lay typically 10% from the measured ones, and within 25% four times in five, though small ones can be far off."}, "notes": ["The gradients are for atoms at rest. Vzz is the tensor's principal value of largest size. A coupling is the size of eQVzz/h, for the isotope's tabulated quadrupole moment Q (Stone, IAEA, INDC(NDS)-0833, 2021).", "The remaining notes are on the crystal's structure and ground state.", "The gap in r²SCAN is typically 20 to 30% too narrow, by our tests."], "caution": "Some of these results are doubtful; see the notes after them.", "structure": {"cell": {"a": 11.508, "b": 3.919, "c": 8.082, "beta": 119.69}, "sites": [["Rb", "4i", 0.4348, 0, 0.6564], ["Al", "4i", 0.1678, 0, 0.0506], ["P", "4i", 0.2072, 0, 0.7822], ["O", "2a", 0, 0, 0]], "relaxed_in": "r²SCAN", "starting_structure": "a guess, made by putting other elements into another crystal's structure, and relaxing or resizing it with learned potentials"}, "values": {"sites": {"Rb": {"Vzz_1e21_V_per_m2": 2.33, "asymmetry": 0.76, "isotope": "87Rb", "quadrupole_coupling_size_MHz": 7.52, "highest_NQR_line_MHz": 4.11}, "Al": {"Vzz_1e21_V_per_m2": -1.37, "asymmetry": 0.51, "Vzz_axis": "towards a neighbouring O", "isotope": "27Al", "quadrupole_coupling_size_MHz": 4.87, "highest_NQR_line_MHz": 1.4}, "P": {"Vzz_1e21_V_per_m2": -1.65, "asymmetry": 0.89}, "O": {"Vzz_1e21_V_per_m2": 4.75, "asymmetry": 0.43, "isotope": "17O", "quadrupole_coupling_size_MHz": 2.94, "highest_NQR_line_MHz": 0.853}}}, "ground_state": {"method": "r²SCAN", "program": "dft", "energy_above_hull_meV_per_atom": 4, "magnetic_order": "none"}, "notes_on_the_results": {"notes": ["By Löwdin's projections, Al's p orbital along the axis of Vzz holds 0.46 electrons, and the two across it 0.60 each on average. These counts move charge from anions to cations, so they compare only between sites with like neighbours, and to about 0.03 electron. In our tests an imbalance of under 0.2 electron followed the gradient poorly.", "Where the asymmetry is near 1, Vzz's sign and axis say little."]}, "run_times": {"this_property": ["r²SCAN single point with electric field gradients (7 atoms, 240 k-points): 16 s on 4 vCPUs (Intel Xeon).", "r²SCAN single point (7 atoms, 240 k-points): 21 s on 4 vCPUs (Intel Xeon).", "Together these used 2.5 vCPU-minutes."]}}